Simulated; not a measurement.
{"formula": "Sc6ZrIn3", "space_group": "P2_1/m", "property": "relaxed structure and formation energy", "method": {"name": "r²SCAN", "program": "dft", "known_error": "On alloys and other crystals with few anions or none in our tests, it missed measured formation enthalpies by 0.05 eV per atom and volumes by 1.5% on average. Its competing phases and elements may have used any of our builds. Put on one zero, their energies agreed within 0.13 meV per atom in nine of ten, but about one magnetic run in fifty ended in another state."}, "notes": ["A learned potential took the relaxation's first steps, and DFT finished it. No distortion of lower symmetry was looked for, except any that an order of spins or orbitals brings, so the crystal may be unstable against one.", "The hull is built from a list of measured and predicted phases of these elements, in the same method. Most of those were relaxed by a learned potential and then loosely by DFT, which in a few left the potential's cell as it was.", "In our tests the cohesive energies of 22 transition metals missed by 0.4 eV per atom on average, and a compound carries its elements' errors in proportion.", "The states at the Fermi level are averaged over about 0.1 eV.", "A label such as Sc1 counts that element's sites, in the structure's order.", "The formation energy is relative to hcp Sc (ferromagnetic in r²SCAN, unlike the real metal; the moments lower that metal by about 40 meV per Sc atom), ω-Zr (lower in r²SCAN than its usual form) and tetragonal In.", "Our list of phases has no other structure of this formula, so none was compared."], "caution": "Some of these results are doubtful; see the notes after them.", "structure": {"cell": {"a": 8.825, "b": 5.021, "c": 11.069, "beta": 109.29}, "sites": [["Sc", "2e", 0.0465, 0.25, 0.4188], ["Sc", "2e", 0.2448, 0.25, 0.0166], ["Sc", "2e", 0.3584, 0.25, 0.328], ["Sc", "2e", 0.4161, 0.25, 0.6217], ["Sc", "2e", 0.6532, 0.25, 0.2162], ["Sc", "2e", 0.84, 0.25, 0.8198], ["Zr", "2e", 0.5385, 0.25, 0.9227], ["In", "2e", 0.1398, 0.25, 0.7227], ["In", "2e", 0.7225, 0.25, 0.526], ["In", "2e", 0.9496, 0.25, 0.1168]], "relaxed_in": "r²SCAN", "before_relaxation": {"source": "a calculated one from the Alexandria database", "space_group": "P2_1/m", "cell": {"a": 8.803, "b": 5.035, "c": 11.135, "beta": 109.99}, "sites": [["Sc", "2e", 0.045, 0.25, 0.4202], ["Sc", "2e", 0.2454, 0.25, 0.019], ["Sc", "2e", 0.3573, 0.25, 0.3301], ["Sc", "2e", 0.4136, 0.25, 0.6243], ["Sc", "2e", 0.6512, 0.25, 0.217], ["Sc", "2e", 0.8362, 0.25, 0.8223], ["Zr", "2e", 0.5376, 0.25, 0.9242], ["In", "2e", 0.1368, 0.25, 0.7232], ["In", "2e", 0.7239, 0.25, 0.527], ["In", "2e", 0.9503, 0.25, 0.1189]]}}, "values": {"formation_energy_eV_per_atom": -0.338, "energy_above_hull_meV_per_atom": 91, "cohesive_energy_eV_per_atom": 4.04, "band_gap_eV": 0.0, "states_at_fermi_level_per_eV_per_atom": 0.82, "unenhanced_sommerfeld_coefficient_mJ_per_K2_per_mol_of_atoms": 1.93, "density_g_per_cm3": 5.06, "volume_Å3_per_atom": 23.15, "magnetic_order": "antiferromagnetic", "kind_of_order_is_decided_in_this_method": false, "net_moment_μB_per_formula_unit": 0.0, "dimensions_of_bonding": 3, "is_polar": false, "nearest_neighbours_Å": {"Sc–In": 3.0, "Sc–Zr": 3.07, "Sc–Sc": 3.12}, "neighbours": {"Sc1": "7 In at 3.12 to 3.44 Å and 5 Sc at 3.23 to 3.45 Å [anticuboctahedron]", "Sc2 and Sc5": "4 In at 3.05 to 3.28 Å, 3 Zr at 3.07 to 3.13 Å and 5 Sc at 3.23 to 3.55 Å", "Sc3": "8 Sc at 3.12 to 3.26 Å and 4 In (2 at 3.19, 1 at 3.24 and 1 at 3.59 Å)", "Sc4": "4 In (1 at 3.00, 2 at 3.03 and 1 at 3.21 Å), 7 Sc at 3.12 to 3.66 Å and 1 Zr at 3.14 Å [anticuboctahedron]", "Sc6": "5 In at 3.06 to 3.17 Å, 6 Sc at 3.19 to 3.66 Å and 1 Zr at 3.22 Å", "Zr": "8 Sc at 3.07 to 3.22 Å, 2 Zr at 3.23 Å and 2 In at 3.48 and 3.55 Å", "In1": "8 Sc at 3.00 to 3.19 Å, 3 In (2 at 3.32 and 1 at 3.61 Å) and 1 Zr at 3.48 Å [anticuboctahedron]", "In2": "11 Sc at 3.03 to 3.44 Å and 1 In at 3.61 Å [anticuboctahedron]", "In3": "9 Sc (8 at 3.06 to 3.17 and 1 at 3.59 Å), 2 In at 3.32 Å and 1 Zr at 3.55 Å"}, "lowest_mixture_of_other_formulas": [{"formula": "Sc2In", "space_group": "P6_3/mmc", "share_of_atoms": 0.884, "formation_energy_eV_per_atom": -0.477, "structure_is_from": "the Materials Project"}, {"formula": "ScZr8", "space_group": "P6/mmm", "share_of_atoms": 0.095, "formation_energy_eV_per_atom": -0.02, "structure_is_by_analogy": true}, {"formula": "Zr3In", "space_group": "Pm-3m", "share_of_atoms": 0.021, "formation_energy_eV_per_atom": -0.298, "structure_is_from": "the Materials Project"}], "energy_above_that_mixture_meV_per_atom": 91}, "notes_on_the_results": {"notes": ["The magnetic order is undecided, since the lowest states are too close to rank with confidence. DFT often gives a metal weak moments that the real one lacks, so this one's may not be real."]}, "run_times": {"relaxation_and_ground_state": ["The learned potential PET-MAD, first guess at the structure, which DFT may not use (20 atoms): 15 s on 4 vCPUs (Intel Xeon).", "r²SCAN single point (20 atoms, 24 k-points, spin-polarised): 78 s on 4 vCPUs (Intel Xeon).", "r²SCAN single point, 28 runs: from 15 s (20 atoms, 96 k-points, spin-polarised, light settings) to 6.4 min (40 atoms, 48 k-points, spin-polarised, light settings) on 16 vCPUs, summing to 62 min.", "r²SCAN relaxation (20 atoms, 96 k-points, spin-polarised, 6 steps): 1.8 min on 16 vCPUs (Intel Xeon).", "r²SCAN single point, 10 runs (spin-polarised, light settings): from 2.4 min (40 atoms, 48 k-points) to 13 min (20 atoms, 96 k-points) on 16 vCPUs, summing to 88 min.", "r²SCAN single point with band energies (40 atoms, 100 k-points, bands at 101 k-points, spin-polarised): 7.7 min on 16 vCPUs (Intel Xeon).", "Together these used 43 vCPU-hours."]}}